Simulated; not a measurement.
{"formula": "Fe2AlSi", "space_group": "Pm-3m", "property": "Bader charges", "method": {"name": "r²SCAN, with Bader's analysis of the density", "program": "our DFT code", "known_error": "In our tests on over 100 crystals, our DFT code's and VASP's mean charges of an element differed by 0.01 e in the median, and by about 0.3 e at most, in perchlorates, where our DFT code's match a calculation with all the electrons."}, "notes": ["Sites are numbered by element in the order of the structure's list, and are given only where an element's atoms differ by 0.05 e or more.", "A Bader charge is not an oxidation state: in a salt it's usually smaller, and in an alloy it also counts how the atoms share the space.", "Our own script averages the atoms' charges, and gives any maximum of the density on a bond between two like atoms of a non-metal or metalloid to those atoms.", "Electrons between the atoms, as in an electride, count as an atom's unless the density has a maximum there.", "The remaining notes are on the crystal's structure and ground state.", "r²SCAN puts the magnetic metals Cr, Fe and Co too low in energy beside many of their compounds, so one that has been made can seem unstable, most of all where that element is among its competing phases."], "caution": "The crystal's structure or ground state is in some doubt; see the notes after the results.", "structure": {"cell": {"a": 5.561}, "sites": [["Fe", "8g", 0.2579, 0.2579, 0.2579], ["Al", "1a", 0, 0, 0], ["Al", "3d", 0.5, 0, 0], ["Si", "1b", 0.5, 0.5, 0.5], ["Si", "3c", 0, 0.5, 0.5]], "relaxed_in": "r²SCAN", "starting_structure": "a calculated one from the Open Quantum Materials Database"}, "values": {"mean_charges_e": {"Fe": -1.18, "Al": 2.11, "Si": 0.24}, "charges_of_unlike_sites_e": {"Al1": 2.05, "Al2": 2.13, "Si1": 0.54, "Si2": 0.14}, "mean_basin_volumes_Å3": {"Fe": 13.9, "Al": 4.5, "Si": 10.7}}, "ground_state": {"method": "r²SCAN", "program": "our DFT code", "energy_above_hull_meV_per_atom": 29, "magnetic_order": "ferromagnetic", "kind_of_order_is_decided_in_this_method": false}, "notes_on_the_results": {"notes": ["The remaining notes are on the crystal's structure and ground state.", "The magnetic order is undecided, since the lowest states are too close to rank with confidence. DFT often gives a metal weak moments that the real one lacks, so this one's may not be real."]}, "run_times": {"this_property": ["Our DFT code, r²SCAN single point with Bader charges (16 atoms, 500 k-points, spin-polarised): 88 s on 4 vCPUs (AMD EPYC)."]}}